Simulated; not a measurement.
{"formula": "Ca2Rh3AlSi4", "space_group": "P-4m2", "property": "plasma frequency and Fermi velocity", "method": {"name": "r²SCAN", "program": "The DFT code and BoltzTraP2 26.3.1", "known_error": "In our tests on 28 metals, its plasma frequencies missed the measured ones by 13% in the median and were mostly too high, most of all in the magnets Fe and FeSn, at 1.7 and 2.6 times the measured."}, "notes": ["BoltzTraP2 interpolated the bands from 315 irreducible k-points. The sums over the Fermi surface are at 300 K, without spin–orbit coupling. The plasma frequency is Drude's, unscreened. All electrons are taken to have one mean free path λ, which isn't calculated. Correlations that make electrons heavier are left out."], "structure": {"cell": {"a": 4.031, "c": 10.427}, "sites": [["Ca", "2g", 0, 0.5, 0.2544], ["Rh", "1a", 0, 0, 0], ["Rh", "2g", 0, 0.5, 0.6231], ["Al", "1b", 0.5, 0.5, 0], ["Si", "1c", 0.5, 0.5, 0.5], ["Si", "1d", 0, 0, 0.5], ["Si", "2g", 0, 0.5, 0.8572]], "relaxed_in": "r²SCAN", "starting_structure": "a calculated one from the Alexandria database"}, "values": {"plasma_frequency_eV": 4.63, "rms_fermi_velocity_1e5_m_per_s": 5.24, "resistivity_times_mean_free_path_1e-16_ohm_m2": 12.6, "lowest_plasma_frequency_eV": 2.63, "highest_plasma_frequency_eV": 5.35, "resistivity_times_mean_free_path_along_best_axis_1e-16_ohm_m2": 9.47, "resistivity_times_mean_free_path_along_worst_axis_1e-16_ohm_m2": 36.6}, "ground_state": {"method": "r²SCAN", "program": "dft", "energy_above_hull_meV_per_atom": 92, "magnetic_order": "none"}, "notes_on_the_results": {"notes": ["The plasma frequency is 5.35 eV in the ab plane and 2.63 along c, with a root mean square of 4.63. On their own k-mesh, these sums have 0.51 states per eV and atom at the Fermi level.", "The resistivity times λ is 9.47 × 10⁻¹⁶ Ω m² in the ab plane and 36.6 along c, with a harmonic mean of 12.6."]}, "run_times": {"this_property": ["r²SCAN single point with band energies (10 atoms, 256 k-points, bands at 56 k-points): 26 s on 4 vCPUs (AMD EPYC).", "r²SCAN single point with band energies, 4 runs (10 atoms, 256 k-points): from 8 s (bands at 315 k-points) to 37 s (bands at 320 k-points) on 16 vCPUs, summing to 76 s.", "BoltzTraP2, band interpolation and Boltzmann transport, 3 runs (10 atoms, 7 bands): from 4 s (56 irreducible k-points) to 4 s (315 irreducible k-points) on 4 vCPUs (AMD EPYC), summing to 12 s.", "Together these used 23 vCPU-minutes."]}}